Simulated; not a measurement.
{"formula": "AsSF", "space_group": "P2_1/m", "property": "orbital make-up of the electronic states", "method": {"name": "r²SCAN+rVV10, with Löwdin's projections of the states", "program": "our DFT code", "known_error": "In our tests on 61 crystals, our DFT code and VASP agreed within 0.05 eV on a centre and 1 point on a share nine times in ten, but another choice of orbitals often changes a share by 10 to 60% of itself, and typically moves a centre by 0.1 eV, or by 0.3 for an early metal's d and 0.7 for a metal's p."}, "notes": ["Our DFT code projects the states on free atoms' orbitals, made orthogonal by Löwdin's method, and our own script averages over energy, so counts and shares are approximate.", "A shell's centre is the mean energy of the middle 80% of its filled states, over all its element's atoms, and its marks are the means around their 10% and 90% points. Its count includes its share of the bonds, so a formally empty shell has one too.", "What a shell has below the lowest energy that is counted, as in the 2s bands of N, O and F, is left out, so its count can be short.", "Energies are from the valence-band top, and states are counted down to −12 eV, or −17 for As 4s. A shell may have gaps between its marks, so its centre is a mean and needn't be a level. Weight in a distant band can pull a mark far out, and the centre too.", "The shares of the highest filled and the lowest empty state are means over any states that are degenerate with them. Those within 0.3 eV can differ, since a flatter band nearby can outweigh that state.", "The rest of the states lies in shells that aren't named, such as most elements' outer s, or in no orbital, as between the atoms.", "The remaining notes are on the crystal's structure and ground state.", "The gap in r²SCAN+rVV10 is typically 20 to 30% too narrow, by our tests."], "caution": "The crystal's structure or ground state is in some doubt; see the notes after the results.", "structure": {"cell": {"a": 4.668, "b": 3.266, "c": 8.117, "beta": 92.7}, "sites": [["As", "2e", 0.2366, 0.25, 0.1702], ["S", "2e", 0.764, 0.25, 0.6393], ["F", "2e", 0.6166, 0.25, 0.1407]], "relaxed_in": "r²SCAN+rVV10", "starting_structure": "a calculated one from the Alexandria database"}, "values": {"filled_shells": {"As 4s": {"electrons_per_atom": 1.7, "centre_eV": -9.21, "lower_mark_eV": -14.5, "upper_mark_eV": -1.5}, "As 4p": {"electrons_per_atom": 2.0, "centre_eV": -3.65, "lower_mark_eV": -6.6, "upper_mark_eV": -0.9}, "S 3p": {"electrons_per_atom": 4.2, "centre_eV": -2.27, "lower_mark_eV": -5.9, "upper_mark_eV": -0.6}, "F 2p": {"electrons_per_atom": 5.5, "centre_eV": -4.77, "lower_mark_eV": -7.0, "upper_mark_eV": -2.8}}, "shares_within_0.3_eV_of_the_valence_band_top_percent": {"S 3p": 50, "As 4p": 23, "As 4s": 14, "F 2p": 9, "the rest": 4}, "shares_within_0.3_eV_of_the_conduction_band_bottom_percent": {"As 4p": 49, "S 3p": 30, "As 4s": 5, "F 2p": 4, "the rest": 12}, "shares_of_the_highest_filled_state_percent": {"S 3p": 50, "As 4p": 24, "As 4s": 14, "F 2p": 8, "the rest": 4}, "shares_of_the_lowest_empty_state_percent": {"As 4p": 55, "S 3p": 17, "As 4s": 4, "F 2p": 3, "the rest": 20}}, "ground_state": {"method": "r²SCAN+rVV10", "program": "our DFT code", "energy_above_hull_meV_per_atom": 54, "magnetic_order": "none"}, "notes_on_the_results": {"notes": ["The remaining notes are on the crystal's structure and ground state.", "The crystal's relaxation began in space group P-1 with 6 atoms in the primitive cell, and ended within 0.03 Å of the higher symmetry of space group P2_1/m.", "Started from a learned potential's guess instead, DFT relaxes the crystal into another form, with space group C2/m and 20.57 Å³ per atom, which is 5 meV per atom lower."]}, "run_times": {"this_property": ["Our DFT code, r²SCAN+rVV10 single point with density of states (6 atoms, 144 k-points, 1,428-point k-mesh for the density of states): 19 s on 16 vCPUs (AMD EPYC)."]}}